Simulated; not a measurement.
{"reaction": "Ti(OMe)4(CO) → Ti(OMe)4 + CO", "what": "Loss of CO from carbonyltetramethoxotitanium as a neutral molecule, in the gas", "ligands": {"OMe": "methoxo", "CO": "carbonyl"}, "about": "Each species is calculated as one uncharged molecule in vacuum, in its lowest form found, whatever its form in a real solid, liquid or vapour. Molecules are chosen to fill series, and some have never been made.", "series": ["Loss of CO from M(OMe)4(CO) as a neutral molecule, in the gas", "Loss of L from Ti(OMe)4L as a neutral molecule, in the gas", "Loss of CO from Ti(CO)Z4 as a neutral molecule, in the gas"], "method": {"program": "The DFT code, in Gaussian basis sets, with all electrons and scalar relativity (X2C).", "structures": "Shapes, conformers and spins were searched with the learned potential OrbMol-v2. The lowest few of each spin were then relaxed in PBE0-D3(BJ), which also gave the harmonic vibrations. That used x2c-TZVPPall on C and H, and the energies' basis on other atoms.", "energies": "Single points on those structures, each with a search for lower electronic states, in x2c-TZVPPall (quadruple zeta from K on) with added diffuse functions, and with no counterpoise correction. Open shells are unrestricted, and so is a singlet where that lowers it. Each species has the spin that is lowest in ωB97M-V, which is the main method. ωB97M(2) is a double hybrid.", "CCSD(T)": "On restricted Hartree–Fock orbitals, in x2c-TZVPPall, plus MP2's change on going to x2c-QZVPPall with added diffuse functions. Hf to Hg instead have cc-pwCVTZ-PP and cc-pwCVQZ-PP, with core potentials. The valence is correlated, with any shells just under it, and the rest is frozen. It isn't extrapolated to a complete basis.", "thermal_terms": "An ideal gas at 1 bar, of rigid rotors with PBE0-D3(BJ)'s unscaled harmonic vibrations. The entropy of modes under about 100 cm⁻¹ is damped by Grimme's formula. Only one conformer counts, so entropies and free energies of floppy molecules are rough. All the methods share these terms, and the spin–orbit shift.", "charges_and_bond_orders": "Intrinsic charges and spin populations come from the DFT code's own form of intrinsic atomic orbitals, and bond orders are Wiberg–Mayer indices in similar orbitals.", "spin_orbit_coupling": "Only degenerate radicals' first-order lowering is counted, from their PBE0 orbitals, or for a free atom from the DFT code's built-in PBE atom."}, "check_against_measurements": "This reaction counts as unchecked, as the check had too few cases like it. On 25 measured binding enthalpies of neutral ligands (mostly CO on transition metals, and amines and ethers on group 13), ωB97M-V is off by a mean of 13 kJ/mol (12%), and misses the marks that were set beforehand.", "check_of_the_search": "Of 139 random reactions that were searched again, with 2.5 times the effort and other random starts, 0 of 263 species and 2 of 32 saddles came out over 4 kJ/mol lower. The largest fall in a barrier was 41 kJ/mol (13%). The reaction enthalpies moved by a mean of 0.1 kJ/mol (0.04%). That leaves out 1 whose repeat hadn't ended.", "products_less_reactants": {"enthalpy_at_298_K_kJ_per_mol": {"ωB97M-V": 6.6, "PBE0-D3(BJ)": 7.5, "r²SCAN-D4": 6.6, "ωB97M(2)": 5.7, "CCSD(T)": 6.9}, "agreement": "The 5 values agree on its sign. They span 2 kJ/mol, or 26% of ωB97M-V's.", "its_parts_kJ_per_mol": {"ωB97M-V electronic energy": 10.4, "spin–orbit shift": 0.0, "PBE0-D3(BJ) zero-point energy": -1.6, "heating to 298 K": -2.1}, "PBE0-D3(BJ)_entropy_at_298_K_J_per_mol_K": 101, "ωB97M-V_Gibbs_energy_at_1_bar_kJ_per_mol": {"298 K": -24, "500 K": -48, "700 K": -72}, "D3(BJ)_dispersion's_part_of_PBE0's_value_kJ_per_mol": 9.0}, "the_broken_bond_in_PBE0-D3(BJ)": {"ligand": "CO", "binds": "not bonded to the centre", "distances_Å": {"Ti–C": 3.525}, "bond_order": 0.02, "ligand's_intrinsic_charge_e": 0.0, "ligand's_Bader_charge_e": 0.0, "electronic_energy_to_part_the_unrelaxed_fragments_kJ_per_mol": 12, "their_relaxation_afterwards_kJ_per_mol": {"the rest": -1, "the ligand": 0}}, "ceilings_on_the_rate": {"method": "A rough ceiling, as no path was searched: the equilibrium constant, times the rate at which the two products would rejoin if every collision of hard spheres 5 Å across did so, and at most kT/h. A barrier to rejoining, a change of spin or the need to line up makes the real rate lower, perhaps by powers of ten. It's the forward rate alone, in the high-pressure limit, so a small molecule at a reactor's pressure can be far slower, and a surface far faster. The rates aren't checked against measurements, and an error of 10 kJ/mol changes one 8-fold at 300 °C. The methods share their entropies, whose error can be tenfold too, and isn't in the spread.", "200 °C": "In every method it's at the cap that kT/h sets, 10^13.0 per s, so the energies don't limit it.", "300 °C": "In every method it's at the cap that kT/h sets, 10^13.1 per s, so the energies don't limit it.", "400 °C": "In every method it's at the cap that kT/h sets, 10^13.1 per s, so the energies don't limit it."}, "species": [{"species": "Ti(OMe)4(CO)", "name": "carbonyltetramethoxotitanium", "formula": "C5H12O5Ti", "spin": "singlet", "starts_relaxed": {"by the learned potential": 48, "by DFT, until clearly higher": 5}, "in_PBE0-D3(BJ)": {"bonds_to_the_centre": [{"ligand": "OMe", "count": 4, "distances_Å": {"Ti–O": 1.792}, "bond_order": 0.96, "relaxed_force_constant_N_per_m": 344, "ligand's_intrinsic_charge_e": -0.37}, {"ligand": "CO", "count": 1, "binds": "not bonded to the centre", "distances_Å": {"Ti–C": 3.525}, "bond_order": 0.02, "ligand's_intrinsic_charge_e": 0.0}], "angles_degrees": {"O–Ti–O": [108, 109, 110, 111]}, "centre's_charge_e": {"intrinsic": 1.5, "Bader": 2.32}, "dipole_moment_D": 0.77, "highest_filled_level_eV": -7.6, "orbital_gap_eV": 6.94, "zero_point_energy_kJ_per_mol": 451.7, "entropy_at_298_K_J_per_mol_K": 618, "strongest_harmonic_infrared_bands_[cm⁻¹,km/mol]": [[635, 389], [1165, 556], [1191, 657], [1197, 536], [3006, 386]], "atoms_Å": "Ti 0.000 0.000 0.000; C 2.278 0.456 1.949; O 1.084 -0.029 1.427; H 2.096 0.967 2.900; H 2.755 1.165 1.262; H 2.974 -0.369 2.132; C -1.293 -2.510 -1.046; O -0.280 -1.663 -0.603; H -1.203 -3.486 -0.560; H -2.283 -2.099 -0.820; H -1.221 -2.654 -2.129; C 1.259 1.028 -2.581; O 0.800 0.977 -1.269; H 1.132 0.064 -3.085; H 2.321 1.292 -2.599; H 0.709 1.788 -3.145; C -2.356 1.665 1.095; O -1.578 0.731 0.425; H -3.362 1.266 1.261; H -1.922 1.916 2.069; H -2.446 2.586 0.508; C -2.297 0.789 -2.555; O -2.859 1.761 -2.515"}}, {"species": "Ti(OMe)4", "name": "tetramethoxotitanium", "formula": "C4H12O4Ti", "spin": "singlet", "starts_relaxed": {"by the learned potential": 32, "by DFT, until clearly higher": 2}, "in_PBE0-D3(BJ)": {"bonds_to_the_centre": [{"ligand": "OMe", "count": 4, "distances_Å": {"Ti–O": 1.792}, "bond_order": 0.96, "relaxed_force_constant_N_per_m": 346, "ligand's_intrinsic_charge_e": -0.38}], "angles_degrees": {"O–Ti–O": [109, 110]}, "centre's_charge_e": {"intrinsic": 1.51, "Bader": 2.32}, "dipole_moment_D": 0.08, "highest_filled_level_eV": -7.65, "orbital_gap_eV": 7.07, "zero_point_energy_kJ_per_mol": 436.7, "entropy_at_298_K_J_per_mol_K": 522, "strongest_harmonic_infrared_bands_[cm⁻¹,km/mol]": [[644, 595], [1167, 660], [1192, 1171], [3005, 403], [3076, 275]], "atoms_Å": "Ti 0.000 0.000 0.000; C -1.435 -0.094 2.677; O -1.194 -0.239 1.314; H -0.596 0.398 3.181; H -2.335 0.509 2.838; H -1.592 -1.073 3.140; C 0.354 -2.254 -2.008; O 0.362 -1.560 -0.803; H 1.362 -2.606 -2.247; H 0.006 -1.621 -2.831; H -0.305 -3.126 -1.939; C -1.805 1.880 -1.556; O -0.682 1.138 -1.204; H -2.161 1.580 -2.547; H -1.558 2.946 -1.591; H -2.620 1.736 -0.839; C 2.861 0.397 0.924; O 1.514 0.661 0.696; H 3.149 -0.582 0.526; H 3.071 0.407 1.998; H 3.481 1.162 0.447"}}, {"species": "CO", "name": "carbon monoxide", "formula": "CO", "smiles": "[C-]#[O+]", "spin": "singlet"}], "notes_on_the_results": {"remarks": ["In the lowest form found, CO is only loosely held, over 1.3 times the sum of the covalent radii from the centre."]}, "run_times": ["search over shapes, conformers and spins, with the learned potential OrbMol-v2, 3 runs (2 to 23 atoms): 11 to 274 s each on 4 vCPUs (AMD EPYC, Intel Xeon).", "PBE0-D3(BJ) relaxations and vibrations, in the DFT code, 2 runs (21 to 23 atoms): 201 to 814 s each on 8 vCPUs (AMD EPYC).", "single points in four functionals, with PBE0's charges and bond orders, in the DFT code, 2 runs (21 to 23 atoms): 91 to 186 s each on 8 vCPUs (AMD EPYC).", "PBE0-D3(BJ) relaxations and vibrations, in the DFT code (2 atoms): 6 s on 4 vCPUs (AMD EPYC).", "single points in four functionals, with PBE0's charges and bond orders, in the DFT code (2 atoms): 9 s on 4 vCPUs (AMD EPYC).", "CCSD(T) in a triple-zeta basis, and MP2 in a quadruple-zeta one, in the DFT code (23 atoms): 38 s on one H200.", "CCSD(T) in a triple-zeta basis, and MP2 in a quadruple-zeta one, in the DFT code (21 atoms): 356 s on 32 vCPUs (AMD EPYC).", "CCSD(T) in a triple-zeta basis, and MP2 in a quadruple-zeta one, in the DFT code (2 atoms): 3 s on 4 vCPUs (AMD EPYC).", "PBE0-D3(BJ) single points of the two unrelaxed fragments, in the DFT code (21 atoms): 15 s on 8 vCPUs (AMD EPYC)."]}